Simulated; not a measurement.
{"formula": "BaRuZn2Ga", "space_group": "P4/mmm", "property": "Bader charges", "method": {"name": "r²SCAN, with Bader's analysis of the density", "program": "our DFT code", "known_error": "In our tests on over 100 crystals, our DFT code's and VASP's mean charges of an element differed by 0.01 e in the median, and by about 0.3 e at most, in perchlorates, where our DFT code's match a calculation with all the electrons."}, "notes": ["A Bader charge is not an oxidation state: in a salt it's usually smaller, and in an alloy it also counts how the atoms share the space.", "Our own script averages the atoms' charges, and gives any maximum of the density on a bond between two like atoms of a non-metal or metalloid to those atoms.", "Electrons between the atoms, as in an electride, count as an atom's unless the density has a maximum there."], "values": {"mean_charges_e": {"Ba": 1.29, "Ru": -1.01, "Zn": -0.09, "Ga": -0.09}, "mean_basin_volumes_Å3": {"Ba": 27.3, "Ru": 23.1, "Zn": 21.0, "Ga": 22.5}}, "structure": {"cell": {"a": 4.905, "c": 4.776}, "sites": [["Ba", "1a", 0, 0, 0], ["Ru", "1d", 0.5, 0.5, 0.5], ["Zn", "2e", 0, 0.5, 0.5], ["Ga", "1c", 0.5, 0.5, 0]], "relaxed_in": "r²SCAN", "starting_structure": "a calculated one from the Open Quantum Materials Database"}, "ground_state": {"method": "r²SCAN", "program": "our DFT code", "energy_above_hull_meV_per_atom": 0, "magnetic_order": "none"}, "run_times": {"this_property": ["Our DFT code, r²SCAN single point with Bader charges (5 atoms, 700 k-points): 18 s on 4 vCPUs (AMD EPYC)."]}}